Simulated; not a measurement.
{"formula": "Hf3C2", "space_group": "R-3m", "property": "orbital make-up of the electronic states", "method": {"name": "r²SCAN, with Löwdin's projections of the states", "program": "our DFT code", "known_error": "In our tests on 61 crystals, our DFT code and VASP agreed within 0.05 eV on a centre and 1 point on a share nine times in ten, but another choice of orbitals often changes a share by 10 to 60% of itself, and typically moves a centre by 0.1 eV, or by 0.3 for an early metal's d and 0.7 for a metal's p."}, "notes": ["Our DFT code projects the states on free atoms' orbitals, made orthogonal by Löwdin's method, and our own script averages over energy, so counts and shares are approximate.", "A shell's centre is the mean energy of the middle 80% of its filled states, over all its element's atoms, and its marks are the means around their 10% and 90% points. Its count includes its share of the bonds, so a formally empty shell has one too.", "Energies are from the Fermi level, and states are counted down to −17 eV. A shell may have gaps between its marks, so its centre is a mean and needn't be a level. Weight in a distant band can pull a mark far out, and the centre too.", "Densities of states are of both spins, and are converged to about 5%, except beside narrow peaks and in dips. Those at the Fermi level are averaged over about 0.1 eV, so beside a steep edge they take in its tail.", "The rest of the states lies in shells that aren't named, such as most elements' outer s, or in no orbital, as between the atoms. Most metals' empty p shells aren't projected on, so their neighbours' counts and shares take in part of that weight.", "These states are calculated without spin–orbit coupling, which would split Hf 5d."], "structure": {"cell": {"a": 3.287, "c": 23.88}, "sites": [["Hf", "3a", 0, 0, 0], ["Hf", "6c", 0, 0, 0.2256], ["C", "6c", 0, 0, 0.3911]], "relaxed_in": "r²SCAN", "starting_structure": "a calculated one from the Alexandria database"}, "values": {"filled_shells": {"Hf 5d": {"electrons_per_atom": 2.8, "centre_eV": null, "lower_mark_eV": null, "upper_mark_eV": -0.5}, "C 2p": {"electrons_per_atom": 3.3, "centre_eV": -3.26, "lower_mark_eV": -5.1, "upper_mark_eV": -1.8}}, "states_at_the_fermi_level_per_eV_per_atom": 0.47, "mean_states_per_eV_per_atom_in_ranges_from_the_fermi_level": {"−1.5 to 0 eV": 0.51, "−0.3 to 0 eV": 0.35, "0 to 0.3 eV": 0.57, "0 to 1.5 eV": 0.31}, "shares_at_the_fermi_level_percent": {"Hf 5d": 77, "C 2p": 10, "the rest": 13}, "states_at_the_fermi_level_per_eV_per_atom_of_its_element": {"Hf 5d": 0.61, "C 2p": 0.11}}, "ground_state": {"method": "r²SCAN", "program": "our DFT code", "energy_above_hull_meV_per_atom": 32, "magnetic_order": "none"}, "notes_on_the_results": {"notes": ["Part of Hf 5d lies far down, among the s bands, which pull its lower mark down to −8.5 eV, and can pull its centre too, which comes out at −2.80 eV, so neither is given as a value.", "Within 1.5 eV of the Fermi level the density of states, per eV and atom and averaged over about 0.1 eV, is highest (0.70) at −1.20 eV. It stays above half of that from −1.53 to −0.33 eV, which reaches beyond those 1.5 eV. Within 1.5 eV of the Fermi level it is lowest (0.19) at +0.80 eV.", "The remaining notes are on the crystal's structure and ground state.", "The crystal lies 32 meV per atom above another structure of this formula, one from Alexandria in space group Fddd."]}, "run_times": {"this_property": ["Our DFT code, r²SCAN single point with density of states (5 atoms, 13×13×13 k-mesh, 23×23×23 k-mesh for the density of states): 22 s on 16 vCPUs (AMD EPYC)."]}}